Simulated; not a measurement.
{"material": "amorphous W₄₉Zn₂₉Al₂₂", "nominal_atomic_percent": {"Al": 22.0, "W": 49.0, "Zn": 29.0}, "how_its_cells_were_made": "The learned potential PET-MAD-S 1.6 cooled 6 melts of about 100 atoms (starting temperature 2700 to 3000 K) at 30 to 95 K/ps, with its pressure corrected to DFT's, to 45% of their starting temperature, and then to 300 K in a few ps. VASP, in r²SCAN at one k-point, without spin, then relaxed each glass's atoms and volume at 0 K. So fast a quench leaves more disorder than a real glass has, and the composition may really crystallise or unmix.", "cell": "Number 3 of 6. One cell's values scatter about the glass's.", "atoms_in_the_cell": {"Al": 22, "W": 49, "Zn": 29}, "structure": {"method": "A learned potential's quench, relaxed in r²SCAN by VASP.", "cubic_cell_side_angstrom": 11.581, "positions_angstrom": {"Al": [[10.1, 0.48, 7.2], [10.76, 2.79, 0.75], [5.81, 4.68, 3.8], [1.0, 10.63, 1.05], [6.26, 3.18, 10.63], [11.15, 3.57, 3.55], [4.36, 2.62, 2.72], [10.27, 9.36, 11.27], [7.35, 0.15, 7.7], [3.62, 6.27, 4.98], [5.84, 6.69, 9.16], [0.15, 9.83, 6.6], [0.66, 5.71, 5.34], [0.12, 2.93, 7.34], [7.83, 5.85, 5.34], [9.41, 5.84, 8.61], [7.2, 4.55, 7.81], [2.69, 7.15, 0.76], [1.66, 0.66, 8.31], [1.9, 8.11, 5.96], [4.08, 9.23, 4.3], [10.14, 7.24, 6.32]], "W": [[2.91, 10.71, 6.21], [6.67, 1.95, 3.66], [3.42, 9.56, 1.58], [3.98, 1.5, 9.91], [3.26, 0.68, 1.19], [6.14, 9.16, 2.3], [10.17, 10.13, 2.23], [6.42, 9.43, 9.02], [7.46, 7.6, 7.28], [10.81, 8.47, 8.76], [8.42, 8.59, 4.39], [7.73, 3.55, 1.38], [11.43, 8.34, 4.18], [3.95, 8.48, 10.03], [6.18, 1.21, 1.19], [3.74, 3.25, 0.14], [9.7, 4.39, 6.36], [4.74, 7.12, 2.57], [8.9, 2.61, 8.44], [10.48, 6.7, 10.84], [6.02, 7.54, 4.79], [10.85, 1.64, 9.58], [3.09, 6.42, 7.93], [8.5, 3.85, 3.78], [1.27, 4.7, 0.29], [9.06, 10.95, 9.53], [1.61, 10.37, 3.68], [10.21, 10.66, 4.65], [7.81, 10.35, 0.21], [4.45, 8.39, 7.01], [8.37, 8.03, 9.96], [4.49, 10.99, 8.3], [8.88, 7.95, 1.42], [3.96, 5.62, 10.67], [6.06, 7.94, 0.03], [1.72, 2.8, 2.09], [2.14, 3.67, 9.24], [9.93, 5.25, 1.43], [10.01, 6.18, 3.85], [0.12, 0.83, 2.75], [7.43, 6.3, 2.68], [1.18, 8.7, 10.88], [11.25, 4.15, 9.94], [4.57, 4.19, 8.61], [1.57, 6.47, 9.89], [2.02, 9.35, 8.38], [2.67, 10.92, 10.56], [0.05, 7.84, 1.58], [8.98, 9.64, 7.14]], "Zn": [[2.63, 4.15, 6.63], [6.39, 9.87, 6.12], [2.65, 1.19, 4.12], [0.33, 5.58, 7.76], [5.06, 3.25, 5.78], [10.03, 1.82, 4.94], [6.02, 2.1, 8.13], [0.85, 5.57, 2.75], [10.39, 0.31, 0.27], [3.3, 4.99, 2.17], [0.13, 10.79, 9.66], [5.64, 5.12, 1.03], [0.71, 0.66, 5.59], [4.81, 11.45, 3.25], [7.73, 11.08, 2.92], [3.51, 1.86, 7.18], [7.7, 2.51, 6.05], [5.41, 5.79, 6.66], [5.17, 10.54, 11.44], [9.07, 1.4, 2.35], [5.28, 0.63, 5.71], [2.36, 3.82, 4.33], [8.4, 1.57, 11.12], [8.8, 4.06, 10.61], [7.76, 5.98, 11.55], [1.42, 1.78, 11.14], [6.5, 0.45, 10.03], [7.9, 0.06, 5.27], [2.22, 7.68, 3.26]]}}, "density": {"method": "The volume that VASP's r²SCAN gave after the learned potential's quench.", "known_error": "Against 31 measured amorphous metals it was 3% high on average, and its root-mean-square error in a change was 9%.", "g_per_cm3": 12.3}, "resistivity": {"method": "Calculated by the Kubo–Greenwood formula, in r²SCAN without spin, by our plane-wave PAW DFT code, at 500 eV on a shifted 3×3×3 mesh. The formula's delta function is broadened to a half-width of 0.1 eV at 1/e of its height. The conductivity is averaged over the axes. The structure is VASP's relaxed one, with no thermal motion, so the temperature enters only by the Fermi function. Spin–orbit coupling, localisation beyond the cell, and a real sample's impurities, voids and surfaces are left out.", "known_error": "It narrowly missed our bar on 93 measured amorphous metals with under 40% of Mn, Fe and Co. It was about 10% low on average, and the root-mean-square error of the logarithm was 26% (32% among films), against 53% for one constant. By a split made afterwards, the 71 that are based on transition metals give 21% against 28%, with 83% of clearly different pairs in the right order, where our bar is 85%. All ten that measure over 300 µΩ cm came out at 0.4 to 0.7 of that. Only one of the 93 held nitrogen, and none was a boride or phosphide of an early transition metal.", "cautions": ["Some of these results are doubtful; see the notes after them."], "at_300_k_microohm_cm": 204.0, "at_other_broadenings_microohm_cm": {"0.05 eV": 209.0, "0.2 eV": 191.0, "0.4 eV": 181.0}, "notes_on_the_results": {"cautions": ["In this cell, Bragg reflections are stronger than in most of our glasses, and such partial order can lower the resistivity.", "In this cell, the program found no broadening at which the conductivity is level at 300 K.", "The ten checked alloys that were calculated at over 200 µΩ cm came out at 0.5 to 1.4 of their measured values, and mostly too low."]}}, "density_of_states": {"method": "Our sums over the same levels, in r²SCAN without spin, by our plane-wave PAW DFT code, each broadened by exp(−x²/s²) with s = 0.15 eV, and counting both spins.", "known_error": "It wasn't checked against measurements. A measured Sommerfeld coefficient is larger than the bare one, by the electrons' coupling to vibrations and spins.", "at_the_fermi_level_per_ev_and_atom": 0.42}, "run_times": ["r²SCAN ground state and Kubo–Greenwood sums in our DFT code (100 atoms): 166 s on 16 vCPUs (AMD EPYC)."]}